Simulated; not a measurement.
{"formula": "Ba8GaSn2", "space_group": "C2/m", "property": "magnetic moments under pressure", "method": {"name": "r²SCAN, from cells of slightly less and more volume with the shape and atoms relaxed, at 0 K", "program": "dft", "known_error": "In our tests of r²SCAN on three strongly magnetic metals, the net moment's fall with pressure was within 12% of the measured one in two of them, but three times too small in YFe₂, and in 29 crystals whose d ln m/d ln V was 1 or more, another meta-GGA found no magnetic order in half, and typically differed by a factor of two in the rest."}, "notes": ["The values leave out spin–orbit coupling."], "caution": "The crystal's structure or ground state is in some doubt; see the notes after the results.", "values": {"log_moment_slope_with_log_volume": 0.43, "hydrostatic_bulk_modulus_GPa": 15.8}, "structure": {"cell": {"a": 21.67, "b": 5.911, "c": 8.092, "beta": 103.97}, "sites": [["Ba", "4i", 0.0925, 0, 0.4372], ["Ba", "4i", 0.1585, 0, 0.9542], ["Ba", "4i", 0.2902, 0, 0.6962], ["Ba", "4i", 0.4699, 0, 0.1993], ["Ga", "2a", 0, 0, 0], ["Sn", "4i", 0.3087, 0, 0.2786]], "relaxed_in": "r²SCAN", "starting_structure": "a calculated one from the Alexandria database"}, "ground_state": {"method": "r²SCAN", "program": "dft", "energy_above_hull_meV_per_atom": 33, "magnetic_order": "antiferromagnetic"}, "notes_on_the_results": {"notes": ["With 2% less and more volume (steps of 0.02 in ln V), and the shape and atoms relaxed, in the same magnetic order, the pressure changes by +0.32 and −0.31 GPa, which is a bulk modulus of 15.8 GPa. Each 1% of volume changes a by 0.37%, b by 0.19% and c by 0.38%, and the angles too.", "The integral of the spin density's size, which is 0.31 μB per atom, changes by −0.87% when squeezed and by +0.86% when stretched, so d ln m/d ln V is 0.43.", "The remaining notes are on the crystal's structure and ground state.", "DFT often gives a metal weak moments that the real one lacks, so this one's may not be real."]}, "run_times": {"this_property": ["r²SCAN relaxation in a fixed cell, 7 runs (22 atoms, 100 k-points, spin-polarised): from 75 s (1 step) to 4.3 min (4 steps) on 16 vCPUs, summing to 18 min."]}}